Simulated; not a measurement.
{"formula": "CsCoMnCl6", "space_group": "C2", "property": "magnetic ordering temperature, exchange couplings and magnons", "method": {"name": "r²SCAN+U+rVV10 (U = 2.3 eV on Co and 1.7 eV on Mn) fit to collinear orders' energies, with a classical Monte Carlo", "program": "The DFT code and UppASD 6.0.2", "known_error": "On oxides and fluorides with a U it was mostly too low, and came within a quarter of the measured ordering temperature for 7 of 9 in our first test but only 1 of 11 in a second, where it gave 0.1 to 2 times the measured one, and it was far too high for a ferromagnetic iodide."}, "notes": ["These values belong to the calculated collinear order, which may well not be the real one, and another order would have others.", "The couplings are from the energies of collinear orders, with the relaxed crystal held. 16 runs were made, in cells of up to 18 atoms. The k-meshes have 36 to 72 points.", "The Curie–Weiss temperature is much rougher than an ordering temperature, and can have the wrong sign where couplings compete.", "A coupling's neighbours are the number of such pairs that an atom of its first site has, on average.", "With a U the couplings and magnons may still be too strong. Classical spins order too low, which can hide that in the temperature.", "The remaining notes are on the crystal's structure and ground state.", "In our tests on five chlorides and bromides, the gap in r²SCAN with a U was up to 1.5 eV too narrow.", "r²SCAN+U+rVV10 can choose the wrong magnetic order, or give one to a crystal that really has none."], "caution": "Some of these results are doubtful; see the notes after them.", "values": {"neel_temperature_K": 4.3, "mean_field_temperature_K": 24, "curie_weiss_temperature_K": -3.9, "model_keeps_the_order": true, "magnon_bandwidth_meV": 3.3, "fastest_magnon_speed_km_per_s": 0.67, "mean_spins_with_what_they_induce_μB": {"Co": 3.0, "Mn": 4.0}, "chief_couplings": [{"pair": "Co–Mn", "distance_Å": 3.59, "neighbours": 1, "spins": "opposed", "J_meV": -4.84}, {"pair": "Co–Mn", "distance_Å": 3.64, "neighbours": 2, "spins": "parallel", "J_meV": 0.74}, {"pair": "Co–Mn", "distance_Å": 7.12, "neighbours": 2, "spins": "opposed", "J_meV": 0.05}, {"pair": "Mn–Mn", "distance_Å": 6.15, "neighbours": 2, "spins": "parallel", "J_meV": 0.84}, {"pair": "Mn–Mn", "distance_Å": 6.34, "neighbours": 4, "spins": "opposed", "J_meV": 0.44}, {"pair": "Co–Co", "distance_Å": 6.34, "neighbours": 4, "spins": "opposed", "J_meV": -0.06}]}, "structure": {"cell": {"a": 6.145, "b": 11.09, "c": 7.783, "beta": 92.09}, "sites": [["Cs", "2a", 0, 0, 0], ["Co", "2b", 0, 0.3426, 0.5], ["Mn", "2b", 0, 0.6662, 0.5], ["Cl", "4c", 0.1354, 0.4976, 0.3214], ["Cl", "4c", 0.308, 0.6807, 0.672], ["Cl", "4c", 0.1843, 0.808, 0.3142]], "relaxed_in": "r²SCAN+U+rVV10 (U = 2.3 eV on Co and 1.7 eV on Mn)", "starting_structure": "a calculated one from the Alexandria database"}, "ground_state": {"method": "r²SCAN+U+rVV10", "program": "dft", "energy_above_hull_meV_per_atom": 63, "magnetic_order": "antiferromagnetic", "kind_of_order_is_decided_in_this_method": false}, "notes_on_the_results": {"notes": ["They are fitted to E = −Σ J e·e over pairs of unit vectors, so a positive J favours parallel spins. There are 8 couplings, out to 7.8 Å, which take in those of longer bonds. Of the couplings, 2 are too small to tell from none, and taken as none. The fit misses the energies by 0.03 meV per spin, where those energies span 6.3 meV per spin.", "All of one atom's couplings add up to: Co +6.46, Mn +6.14 meV. In such a sum each counts as positive where it favours this order. In the model, parallel spins lie 4.0 meV per spin above this order, with the structure held.", "In the model this order is stable against every small turn, so no spiral, canting or other order lies lower.", "In one direction its order has next to no stiffness, since its layers or chains are hardly coupled or since couplings cancel, and a lone layer or chain of such spins never quite orders. So the Monte Carlo's figure is only an estimate: the temperature at which the order spreads across the finite sample that was simulated, or across one of its layers. Whether and where the real crystal orders would depend on its anisotropy and on quantum fluctuations, which are left out.", "The magnons are from linear spin-wave theory without anisotropy. The long waves' speed in the slowest direction couldn't be settled.", "With the same couplings, quantum spins that all had one S would have mean-field and Curie–Weiss temperatures (S + 1)/S times as large as these classical ones. But the model's moments differ in size, and if the real spins do too, no such factor holds.", "The remaining notes are on the crystal's structure and ground state.", "The crystal's relaxation moved far from the starting structure.", "The magnetic order is undecided, since the lowest states are too close to rank with confidence.", "The gap depends on the order: in r²SCAN+U+rVV10 and on the same k-points, another state, with a net moment of 1.0 μB per formula unit, has a gap that is 0.05 eV narrower."]}, "run_times": {"this_property": ["r²SCAN+U+rVV10 single point, 14 runs (18 atoms, spin-polarised): from 12 s to 59 s (both of those: 36 k-points) on 16 vCPUs (Intel Xeon), summing to 7.2 min.", "r²SCAN+U+rVV10 single point, 2 runs (9 atoms, 72 k-points, spin-polarised): 20 to 44 s each on 4 vCPUs (Intel Xeon).", "UppASD, classical Heisenberg Monte Carlo temperature scan with the model's ground state and spin waves (4 spins and 20 couplings per cell, supercells of some thousands of spins): 36 s on 16 vCPUs (AMD EPYC).", "Together these used 2.1 vCPU-hours."]}}